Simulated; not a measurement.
{"title": "Solution and diffusion of H in amorphous TaC", "host": "amorphous TaC", "guest": "H", "method": "Plane-wave PAW DFT in VASP 6.6.1, as means over periodic cells of 100 to 120 atoms that learned potentials quenched. The learned potential PET-MAD-S 1.6 mapped the guest's sites and hops. r²SCAN chose among them, and relaxed the lowest site and the highest saddle. PBEsol and RPBE are single points on those structures, scaled to their own volumes of the host, and may themselves prefer others. The searches, relaxations and vibrations used 400 eV, the k-point (¼, ¼, ¼), Gaussian smearing of 0.15 eV and, for most elements, cheaper PAW files. The final single points used 500 eV, a shifted 2×2×2 mesh and smearing of 0.1 eV, extrapolated to none, with the files H_GW, C_GW_new, Ta_pv. Atoms were moved without spin. r²SCAN's final run was repeated from starting moments for the glass alone, and for another structure if that or a rough test of its own gained over 0.01 eV. The lower counts, and the other methods have no spin. r²SCAN favours moments, so a few μB in a cell needn't mean that the real glass is magnetic. The potential's own forces on the glass alone were subtracted from it, and we added weak springs against the glass's rearrangements, which it puts too low. Sites and tops were ranked by DFT's single points, less the potential's estimate of their further relaxation, and it also chose the steps of DFT's relaxations. The highest saddle was converged on DFT's forces, has a negative curvature along its mode, and was relaxed to both sides. The energies of the other sites and tops are r²SCAN's single points at structures that the potential relaxed, and so are too high, and can lie over the converged saddle. The chain's neighbours and jumps are all the potential's, and its sample of places is spread evenly over the potential's ranking.", "lab_check": "This sort of case hasn't been checked against measurements. For H in metallic glasses, the same calculation mostly gave barriers that were too high, by 30 to 80%, and too low a D.", "known_errors": "Six cells with H, O or F were repeated in r²SCAN in four ways: on a 3×3×3 mesh, at 600 eV with more exact PAW files, relaxed on the final settings, and in a second program (our DFT code). The activation energy of diffusion moved by at most 0.08 eV or 6%, and the solution energy by at most 0.03 eV or 14% for H, and 0.11 eV or 3% for O and F. The search can err by more. A harder map, from another seed, changed neither energy in three cells with H. In six with O or F it left the solution energy alone, and changed the activation energy by −7 to +3%, or once by −13% through a fall of the glass's own. In three with Cl it moved the solution energy by −0.9 to +0.2 eV (up to 70%), and the activation energy by −8 to +39%. Relaxing four more sites in DFT gave a lower total energy in 2 of 12 cells with O or F, by 8 and 24% of the activation energy, perhaps through falls of the glass's own. No other guest had these tests. They came before a further search, with the guest in each host atom's place, which a cell names if it had it. Between the cells of one glass, the activation energy of diffusion has a standard deviation of about 15%. The solution energy's is 0.06 eV for H in alloys and 0.2 eV in nitrides and carbides (of a typical 0.4 eV), 0.2 to 0.3 eV for N, O and F (about 10%), 0.3 to 0.4 eV for B, C and Cl (35 to 50%), and 0.2, 0.45 and 0.7 eV for He, S and Ar (about 20%). Br's is 0.7 eV, as large as its typical value. A smaller difference between two hosts may be chance.", "the_host": {"cells": "3 periodic cells with no surface, chosen from four or five for a low energy and no strong Bragg peak, though so small a cell can be partly ordered or demixed. Learned potentials quenched them from the melt (NEP89, under 1 GPa, at about 800 K/ps; PET-MAD-S 1.6 at about 400 K/ps). The learned PET-MAD-S 1.6 annealed each briefly and kept whichever of 440 or more local disturbances, swaps of unlike atoms among them, lowered it, and r²SCAN relaxed it to about zero stress, in our DFT code, which also gave its density and modulus. Such a glass can still settle further, and a deposited film can be more porous, less pure or crystalline.", "atoms_in_a_cell": {"C": 56, "Ta": 56}, "density_g_cm3": 13.17, "rough_bulk_modulus_GPa": 240.0}, "definitions": "The guest is one added, neutral atom in a cell of fixed size. No atom is taken out, so a slow reaction with the film could end lower. Its solution energy is that of the lowest site found, over the glass and one atom's share of H₂ gas, in the same method. The activation energy of permeation is that of the highest saddle on the lowest chain of hops found that repeats without end, in whichever direction is easiest, from the same zero, and can be negative. That of diffusion is the difference of the two. Both are for a dilute guest that has found the lowest site, with no pores, surfaces or other guests, and none of the three includes vibrations. A chain restores the glass once in each period, so any easier way that leaves it changed, as by trading places with its atoms, is missed. Sites at which the potential shows that the glass has had a fall of its own aren't used. Where DFT still finds that the glass's moves at the site or the saddle lower it without the guest, that energy counts from the lower glass. The guest's own damage can hide such a fall, and none is taken out of the total energies of the chain and the other places. Vibrations are the guest's own, harmonic, with the host held, and at the saddle the two highest count. All three can be real there, since the unstable mode also moves the host. A zero-point term is to be added to its energy. D can be off by several orders of magnitude, and by most when cold. It's the chain's mean squared jump times the quantum harmonic rate from the lowest site over the highest saddle, with no tunnelling, no other sites filled and no other saddles. Its mean over the cells is geometric. A partial volume comes from the rise in pressure and the host's rough bulk modulus, and so does the estimated change at a relaxed volume, which isn't included in any value. Neighbours are at most 15% farther than the nearest atom, or 28% once each distance is divided by the sum of the two covalent radii. atoms_near gives the x, y and z from the guest, in Å, of the atoms within 3.4 Å. Charges are Bader's.", "means_over_the_cells": {"solution_energy_eV": {"r²SCAN": -0.43, "PBEsol": -0.52, "RPBE": -0.23}, "activation_energy_of_permeation_eV": {"r²SCAN": 1.16, "PBEsol": 0.9, "RPBE": 1.21}, "activation_energy_of_diffusion_eV": {"r²SCAN": 1.59, "PBEsol": 1.42, "RPBE": 1.44}, "zero-point_terms_eV": {"r²SCAN": {"solution_energy": 0.06, "activation_energy_of_permeation": 0.03, "activation_energy_of_diffusion": -0.03}}, "log10_of_D_in_m²_per_s": {"25 °C": {"r²SCAN": -33.0, "PBEsol": -30.1, "RPBE": -30.5, "spread": 2.9}, "100 °C": {"r²SCAN": -27.6, "PBEsol": -25.3, "RPBE": -25.7, "spread": 2.3}, "400 °C": {"r²SCAN": -18.1, "PBEsol": -16.8, "RPBE": -17.0, "spread": 1.3}}, "log10_of_the_ideal_gas's_pressure_in_bar_that_half_fills_the_lowest_site": {"25 °C": {"r²SCAN": -7.4, "PBEsol": -10.4, "RPBE": -0.6, "spread": 9.9}, "100 °C": {"r²SCAN": -4.5, "PBEsol": -7.0, "RPBE": 0.9, "spread": 7.9}, "400 °C": {"r²SCAN": 0.6, "PBEsol": -0.8, "RPBE": 3.6, "spread": 4.4}}}, "methods_agree_on_the_sign_of": {"solution_energy": true, "activation_energy_of_permeation": true}, "methods'_spread_as_a_%_of_the_activation_energy_of_diffusion": 11, "by_cell": {"cell 1": {"search": "On the potential, 432 starts, 100 shakes of the lower sites and 299 rough paths gave sites at 123 places over 1 Å apart, and 44 saddles. No saddles were found to join 4 of the paths that were refined, which count by their highest points. Of its 166 minima, 2 weren't used, as the glass there had made a move that, on the potential, also lowers it without the guest.", "solution_energy_eV": {"r²SCAN": -0.54, "PBEsol": -0.59, "RPBE": -0.32}, "activation_energy_of_permeation_eV": {"r²SCAN": 1.31, "PBEsol": 1.05, "RPBE": 1.38}, "activation_energy_of_diffusion_eV": {"r²SCAN": 1.84, "PBEsol": 1.64, "RPBE": 1.7}, "r²SCAN": {"lowest_site": {"neighbours_Å": "Ta 2.04, Ta 2.08, Ta 2.22, Ta 2.48", "charge_e": -0.63, "cell's_moment_μB": {"with_the_guest": 0.0, "glass_alone": 0.0}, "wavenumbers_per_cm": "662, 1060, 1121", "partial_volume_Å³": 2.1, "estimated_change_at_a_relaxed_volume_eV": -0.03, "host's_largest_move_Å": "C 1.41", "without_the_guest": "the glass relaxes to another state, at -1.43 eV on the searches' settings", "atoms_near": "Ta -0.48 -1.60 -1.18; Ta -1.88 0.18 0.89; Ta 1.71 1.33 0.48; Ta 0.73 -1.68 1.67; C -1.31 -2.07 0.85; C -0.44 -0.36 2.69; C 1.56 -2.27 -0.48; C 0.78 2.58 -1.08; C 2.31 -0.21 1.88; C -1.03 -0.37 -2.88; C -2.39 -2.04 -0.13; Ta -0.62 1.96 -2.57; C -1.76 2.16 1.78; C 3.21 0.70 -0.84"}, "highest_saddle": {"neighbours_Å": "C 1.44, Ta 1.86, Ta 1.88", "charge_e": -0.3, "cell's_moment_μB": {"with_the_guest": 0.0, "glass_alone": 0.0}, "wavenumbers_per_cm": "1058i, 1011, 1866", "partial_volume_Å³": 2.6, "estimated_change_at_a_relaxed_volume_eV": -0.02, "host's_largest_move_Å": "Ta 0.17", "without_the_guest": "the glass relaxes back", "atoms_near": "C 1.25 -0.71 -0.10; Ta 0.45 0.25 1.79; Ta 0.62 0.89 -1.53; C -1.56 0.29 -1.65; Ta -2.29 1.18 0.21; C -2.22 -0.85 1.19; Ta -1.88 -1.70 -0.82; C -1.60 0.07 2.20; Ta 1.28 -2.33 -1.58; C 0.75 -1.46 2.85; Ta 2.24 -2.08 1.41"}, "total_energies_over_the_lowest_site's_on_the_searches'_settings_eV": {"an_even_sample_of_the_places": [["3 Ta", 1.81], ["1 C, 3 Ta", 2.12], ["2 Ta", 2.32], ["1 C, 4 Ta", 2.67], ["1 C, 2 Ta", 3.1], ["1 C, 3 Ta", 3.05], ["1 C, 3 Ta", 3.54], ["1 C, 3 Ta", 3.64], ["1 C, 3 Ta", 3.98], ["1 C, 3 Ta", 4.18]], "one_period_of_the_chain": [{"from": "3 Ta", "site_eV": 1.5, "jump_Å": 2.7, "through": "1 C, 2 Ta", "converged_saddle_eV": 3.32}, {"from": "1 C, 3 Ta", "site_eV": 3.2, "jump_Å": 1.2, "through": "1 C, 4 Ta", "top_eV": 3.17}, {"from": "1 C, 4 Ta", "site_eV": 2.99, "jump_Å": 1.1, "through": "1 C, 2 Ta", "rough_path's_top_eV": 3.12}, {"from": "1 C, 2 Ta", "site_eV": 2.95, "jump_Å": 2.0, "through": "1 C, 2 Ta", "top_eV": 2.95}, {"from": "3 Ta", "site_eV": 2.16, "jump_Å": 1.1, "through": "1 C, 3 Ta", "top_eV": 2.68}, {"from": "1 C, 3 Ta", "site_eV": 2.57, "jump_Å": 3.1, "through": "1 C, 2 Ta", "top_eV": 3.19}, {"from": "3 Ta", "site_eV": 2.3, "jump_Å": 2.0, "saddle": "none on the potential"}, {"from": "1 C, 4 Ta", "site_eV": 2.94, "jump_Å": 2.4, "through": "1 C, 3 Ta", "top_eV": 3.03}, {"from": "3 Ta", "site_eV": 1.66, "jump_Å": 1.4, "through": "3 Ta", "top_eV": 1.74}, {"from": "3 Ta", "site_eV": 1.58, "jump_Å": 1.5, "through": "3 Ta", "top_eV": 1.9}, {"from": "3 Ta", "site_eV": 1.66, "jump_Å": 3.1, "through": "1 C, 3 Ta", "top_eV": 2.76}, {"from": "1 C, 3 Ta", "site_eV": 2.18, "jump_Å": 2.7, "through": "1 C, 2 Ta", "top_eV": 2.76}]}}}, "cell 2": {"search": "On the potential, 419 starts, 100 shakes of the lower sites and 229 rough paths gave sites at 163 places over 1 Å apart, and 28 saddles.", "solution_energy_eV": {"r²SCAN": -0.37, "PBEsol": -0.5, "RPBE": -0.18}, "activation_energy_of_permeation_eV": {"r²SCAN": 1.1, "PBEsol": 0.86, "RPBE": 1.14}, "activation_energy_of_diffusion_eV": {"r²SCAN": 1.47, "PBEsol": 1.36, "RPBE": 1.32}, "r²SCAN": {"lowest_site": {"neighbours_Å": "Ta 1.97, Ta 2.02, Ta 2.03", "charge_e": -0.6, "cell's_moment_μB": {"with_the_guest": 0.0, "glass_alone": 0.0}, "wavenumbers_per_cm": "819, 1161, 1190", "partial_volume_Å³": 1.3, "estimated_change_at_a_relaxed_volume_eV": -0.01, "host's_largest_move_Å": "Ta 0.05", "without_the_guest": "the glass relaxes back", "atoms_near": "Ta 0.18 -1.93 0.35; Ta 1.91 0.64 0.09; Ta -1.17 -0.30 -1.64; Ta -1.01 2.11 1.02; C -2.41 1.01 -0.48; C 1.04 1.72 1.77; C 0.11 -2.06 -1.88; C -0.32 -1.65 2.47; C -2.08 -2.26 0.04; Ta 0.93 1.93 -2.35; Ta 1.87 -0.98 -2.40; Ta -3.14 -0.63 0.72; Ta 1.51 -0.60 2.88"}, "highest_saddle": {"neighbours_Å": "C 1.41, Ta 1.94, Ta 1.95, Ta 2.36", "charge_e": -0.24, "cell's_moment_μB": {"with_the_guest": 0.0, "glass_alone": 0.0}, "wavenumbers_per_cm": "776i, 768, 1660", "partial_volume_Å³": 3.7, "estimated_change_at_a_relaxed_volume_eV": -0.03, "host's_largest_move_Å": "C 0.46", "without_the_guest": "the glass relaxes back", "atoms_near": "C 1.18 0.76 -0.21; Ta -0.82 1.49 -0.93; Ta 0.78 -1.62 0.75; C -0.87 0.51 2.02; Ta -2.09 -1.05 0.32; C 0.34 0.01 2.40; C -0.74 -2.32 -0.85; C -0.17 0.53 -2.79; C -1.03 -2.19 1.88; C -2.92 0.98 -0.31; Ta -1.20 -1.20 -2.60; Ta 3.15 0.13 0.09; Ta 1.65 1.52 -2.24"}, "total_energies_over_the_lowest_site's_on_the_searches'_settings_eV": {"an_even_sample_of_the_places": [["3 Ta", 0.36], ["3 Ta", 0.78], ["3 Ta", 1.1], ["1 C, 3 Ta", 1.15], ["1 C, 4 Ta", 1.44], ["1 C, 2 Ta", 1.77], ["1 C, 3 Ta", 1.79], ["1 C, 3 Ta", 1.99], ["1 C, 3 Ta", 2.34], ["1 C, 3 Ta", 2.66]], "one_period_of_the_chain": [{"from": "1 C, 2 Ta", "site_eV": 1.56, "jump_Å": 1.1, "through": "1 C, 3 Ta", "converged_saddle_eV": 1.42}, {"from": "3 Ta", "site_eV": 1.12, "jump_Å": 0.9, "through": "3 Ta", "top_eV": 1.14}, {"from": "1 C, 4 Ta", "site_eV": 1.02, "jump_Å": 0.9, "through": "1 C, 3 Ta", "top_eV": 0.97}, {"from": "1 C, 3 Ta", "site_eV": 0.83, "jump_Å": 2.2, "through": "2 C, 2 Ta", "top_eV": 1.31}, {"from": "4 Ta", "site_eV": 0.48, "jump_Å": 2.1, "through": "2 Ta", "top_eV": 0.72}, {"from": "4 Ta", "site_eV": 0.22, "jump_Å": 2.2, "through": "1 C, 3 Ta", "top_eV": 1.02}, {"from": "4 Ta", "site_eV": 0.79, "jump_Å": 1.8, "through": "3 Ta", "top_eV": 1.01}, {"from": "6 Ta", "site_eV": 0.43, "jump_Å": 1.8, "through": "3 Ta", "top_eV": 1.01}, {"from": "4 Ta", "site_eV": 0.83, "jump_Å": 1.4, "through": "3 Ta", "top_eV": 1.15}, {"from": "4 Ta", "site_eV": 0.81, "jump_Å": 1.3, "through": "4 Ta", "top_eV": 0.79}, {"from": "4 Ta", "site_eV": 0.32, "jump_Å": 1.8, "through": "1 C, 2 Ta", "top_eV": 1.07}, {"from": "1 C, 2 Ta", "site_eV": 0.93, "jump_Å": 1.3, "saddle": "none on the potential"}]}}}, "cell 3": {"search": "On the potential, 429 starts, 100 shakes of the lower sites and 209 rough paths gave sites at 143 places over 1 Å apart, and 9 saddles. No saddles were found to join 1 of the paths that were refined, which count by their highest points.", "solution_energy_eV": {"r²SCAN": -0.39, "PBEsol": -0.47, "RPBE": -0.19}, "activation_energy_of_permeation_eV": {"r²SCAN": 1.07, "PBEsol": 0.79, "RPBE": 1.12}, "activation_energy_of_diffusion_eV": {"r²SCAN": 1.46, "PBEsol": 1.26, "RPBE": 1.31}, "r²SCAN": {"lowest_site": {"neighbours_Å": "Ta 1.93, Ta 2.00, Ta 2.05", "charge_e": -0.62, "cell's_moment_μB": {"with_the_guest": 0.0, "glass_alone": 0.0}, "wavenumbers_per_cm": "693, 1153, 1504", "partial_volume_Å³": 3.1, "estimated_change_at_a_relaxed_volume_eV": -0.02, "host's_largest_move_Å": "Ta 0.25", "without_the_guest": "the glass relaxes back", "atoms_near": "Ta 1.52 -0.72 -0.95; Ta -1.21 -0.06 -1.59; Ta -0.89 -1.00 1.54; C -2.52 -0.56 -0.06; C -0.28 -1.98 -1.78; Ta 0.15 2.68 -0.03; C 1.19 2.03 1.67; Ta -2.41 1.44 1.06; C 2.80 -1.26 0.74; C -0.17 -3.03 0.90; C 2.57 1.15 -1.48; C 0.86 -0.63 3.01; Ta 2.44 0.45 2.16"}, "highest_saddle": {"neighbours_Å": "C 1.76, Ta 1.83, Ta 1.92", "charge_e": -0.44, "cell's_moment_μB": {"with_the_guest": 0.0, "glass_alone": 0.0}, "wavenumbers_per_cm": "677i, 1002, 1494", "partial_volume_Å³": 2.0, "estimated_change_at_a_relaxed_volume_eV": -0.02, "host's_largest_move_Å": "C 0.24", "without_the_guest": "the glass relaxes back", "atoms_near": "C -1.00 1.31 0.60; Ta 0.93 -1.58 0.09; Ta 0.22 1.35 -1.35; C -1.18 -1.91 0.77; Ta 1.08 1.38 1.60; Ta -2.34 -0.60 -0.51; C 1.69 -0.26 -1.79; Ta -1.66 -0.24 2.11; C -1.34 2.41 -0.25; C 2.50 -0.44 1.18; C 1.76 2.37 -0.28; C 0.86 -0.23 -2.97; Ta 3.02 0.69 -0.56"}, "total_energies_over_the_lowest_site's_on_the_searches'_settings_eV": {"an_even_sample_of_the_places": [["3 Ta", 0.51], ["1 C, 3 Ta", 0.78], ["1 C, 3 Ta", 1.05], ["2 C, 3 Ta", 1.3], ["1 C, 4 Ta", 1.29], ["1 C, 3 Ta", 1.7], ["1 C, 3 Ta", 1.76], ["1 C, 3 Ta", 2.0], ["1 C, 3 Ta", 2.27], ["1 C, 3 Ta", 2.71]], "one_period_of_the_chain": [{"from": "4 Ta", "site_eV": 0.53, "jump_Å": 1.8, "through": "1 C, 2 Ta", "converged_saddle_eV": 1.47}, {"from": "1 C, 3 Ta", "site_eV": 1.54, "jump_Å": 1.6, "through": "1 C, 2 Ta", "top_eV": 1.46}, {"from": "4 Ta", "site_eV": 0.77, "jump_Å": 1.4, "through": "1 C, 3 Ta", "top_eV": 1.05}, {"from": "1 C, 4 Ta", "site_eV": 0.94, "jump_Å": 2.3, "through": "1 C, 3 Ta", "rough_path's_top_eV": 0.9}, {"from": "3 Ta", "site_eV": 0.99, "jump_Å": 0.0, "saddle": "none on the potential"}, {"from": "1 C, 3 Ta", "site_eV": 0.45, "jump_Å": 2.2, "through": "1 C, 1 Ta", "top_eV": 1.21}, {"from": "1 C, 1 Ta", "site_eV": 1.05, "jump_Å": 1.9, "through": "1 C, 2 Ta", "top_eV": 1.24}, {"from": "3 Ta", "site_eV": 0.37, "jump_Å": 2.5, "through": "1 C, 3 Ta", "top_eV": 1.35}, {"from": "1 C, 4 Ta", "site_eV": 1.01, "jump_Å": 2.1, "through": "3 Ta", "top_eV": 1.23}, {"from": "6 Ta", "site_eV": 0.86, "jump_Å": 1.7, "through": "4 Ta", "top_eV": 0.91}]}}}}, "doubts": ["Some of these results are doubtful; see the notes after them."], "notes_on_the_results": {"doubts": ["In cell 1, some or all of the glass's moves at the lowest site lead, without the guest, to a state 1.24 eV lower in r²SCAN. That energy counts from the lower glass, and the values that rest on it are unsure by as much."]}, "run_times": ["r²SCAN relaxation of the glass alone, in VASP, 3 runs (112 atoms): 308 to 386 s each on 16 vCPUs (AMD EPYC, Intel Xeon).", "a map of the guest's sites and hops on the learned potential PET-MAD-S 1.6, 3 runs (113 atoms): 2,302 to 5,825 s each on 32 vCPUs (AMD EPYC, Intel Xeon).", "r²SCAN single points, relaxations and vibrations at the guest's sites, in VASP, 3 runs (113 atoms): 1,031 to 1,438 s each on 32 vCPUs (AMD EPYC).", "final r²SCAN single point without spin, in VASP, 10 runs (112 to 113 atoms): 535 to 989 s each on 32 vCPUs (AMD EPYC, Intel Xeon).", "final r²SCAN single point with spin, in VASP, 3 runs (112 atoms): 1,520 to 1,691 s each on 32 vCPUs (AMD EPYC, Intel Xeon).", "r²SCAN single points with and without spin, in VASP, 7 runs (112 to 113 atoms): 359 to 525 s each on 16 vCPUs (AMD EPYC, Intel Xeon).", "final PBEsol single point without spin, in VASP, 10 runs (112 to 113 atoms): 276 to 431 s each on 32 vCPUs (AMD EPYC, Intel Xeon).", "final RPBE single point without spin, in VASP, 10 runs (112 to 113 atoms): 295 to 501 s each on 32 vCPUs (AMD EPYC, Intel Xeon).", "r²SCAN relaxation of the glass with its guest taken out, in VASP, 10 runs (112 atoms): 279 to 1,987 s each on 16 vCPUs (AMD EPYC, Intel Xeon).", "r²SCAN single points, saddles and vibrations along the guest's chains of hops, in VASP, 3 runs (113 atoms): 1,740 to 3,652 s each on 32 vCPUs (AMD EPYC, Intel Xeon).", "r²SCAN single points of the guest's gas or crystal, in VASP (2 atoms): 302 s on 16 vCPUs (AMD EPYC).", "PBEsol single points of the guest's gas or crystal, in VASP (2 atoms): 202 s on 16 vCPUs (AMD EPYC).", "RPBE single points of the guest's gas or crystal, in VASP (2 atoms): 217 s on 16 vCPUs (AMD EPYC)."]}